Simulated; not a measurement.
{"property": "binding energies and charge levels of a defect pair", "host": "α-Al₂O₃", "formula": "Al2O3", "space_group": "R-3c", "defect": "Ge on a site of Al next to a vacancy of O", "symbol": "Ge_Al–v_O", "method": "The defects' values and the gaps are calculated by DFT, and not measured. The main ones are the hybrid HSE06's, with PBE0's and r²SCAN's beside them where those were obtained. The program is the DFT code, a plane-wave PAW code, at 420 eV, with one mean-value k-point in each supercell. In every functional the cell is held at r²SCAN's lattice, and the host's sites and the distances between them are r²SCAN's. At each charge r²SCAN relaxed many starts in the small cell (sites, bonds made or broken, spins and random moves), and the best of those in the main cell. HSE06 then relaxed the best few at the charges that might be stable, with further starts where a carrier might settle on one atom. PBE0, whose gap is wider, relaxed HSE06's lowest states again. Charged cells have Kumagai and Oba's correction (Phys. Rev. B 89, 195205), by our own code, with the static permittivity. Band edges are the perfect crystal's in the same functional, a hybrid's from a coarse mesh plus r²SCAN's change to a fine one, and they aren't shifted to the measured gap. As a check of the size, r²SCAN's lowest structures were relaxed again in the large cell. There is no spin–orbit coupling, dispersion term or vibrational energy. Each run's spin is collinear and fixed. Open shells with no net spin were tried only on dangling bonds in a covalent crystal, or where some moments had turned over by themselves. Holes on separate anions were mostly tried only with parallel spins, so their net spin is undecided.", "known_error": "Against 60 measured levels of pairs, most of them in Si and none a deep one in an oxide, this method's HSE06 missed by 0.09 eV on average and by at most 0.42, so close levels or spins may be in the wrong order, and 14 of the 60 came out metastable or at or beyond a band's edge. Against 18 measured binding energies HSE06 missed by 0.21 eV on average and by at most 0.74, nearly always binding too strongly. Other functionals' values weren't checked against measurements. Levels in wide-gap oxides and nitrides are probably less sure, since they move with the share of exact exchange. The large cell moved about 95% of r²SCAN's levels and bindings by 0.09 eV or less, though it tends to move a layered host's further. Searching 61 defects again, with three times the random moves, found a lower state in HSE06 for 5 of them, by 0.2 to 0.5 eV, and at 7 of 183 stable charges.", "definitions": "The two parts are nearest neighbours of their kinds of site, and an interstitial lies beside its partner or on an atom beside it. A binding energy is the separate parts' energy less the pair's, so it's positive where they attract. At a fixed charge the parts share it in the cheapest way that their counted states allow, which may leave a hole (h⁺) or an electron (e⁻) to the crystal. At a given Fermi level each has its own stable charge, and electrons come and go at that level. A neutral defect is the lowest of its neutral state and its charged ones with their carriers given to the crystal, at the band's edge or self-trapped. Each charge has the lowest sites, shape and spin that were found for it, so a level may join states on unlike sites. Levels are thermodynamic. Stable charges, structures and unlabelled values are HSE06's. A level at or just beyond an edge is of a localised state, and may lie inside the real gap, above all where HSE06's is too narrow. Another functional's values are for the same charges, from its own valence band, and may lie outside its own gap. They're left out where no such state was obtained in it, or its lowest isn't counted. A state isn't counted if a carrier has over 30% of its weight spread on the far half of the atoms, so shallow, hydrogen-like levels are missing, and such a donor or acceptor shows as charged across the gap. Nor is one in which the host breaks down at an extreme charge, by joining its anions with more holes than the parts bring or by further atoms leaving their sites, though most that have a milder charge's shape do count, as do most pairs with v_O at +2. Such states weren't searched in full. A state's energy is its cell's less the perfect cell's, with its electrons exchanged at the valence band's top and no reservoir for its atoms. Its nearest atoms are in Å from its middle. An atom's moment is the spin in its share of the cell, which can be a neighbour's dangling bond's. A small v is a vacancy.", "notes_with_values_in_HSE06_unless_they_name_another_method": ["Some of these results are doubtful; see the notes after them."], "band_gap_eV": {"HSE06": 8.11, "PBE0": 8.86, "r2SCAN": 7.14}, "binding_energies": {"at_fixed_charge": [{"reaction": "Ge_Al(+1) + v_O(+2) → Ge_Al–v_O(+3)", "binding_eV": {"HSE06": -0.91, "PBE0": -0.91, "r2SCAN": -0.92, "r2SCAN_in_the_large_cell": -0.9}}, {"reaction": "Ge_Al(+1) + v_O(0) → Ge_Al–v_O(+1)", "binding_eV": {"HSE06": 1.95, "PBE0": 1.95, "r2SCAN": 2.07, "r2SCAN_in_the_large_cell": 2.06}}, {"reaction": "Ge_Al(0) + v_O(0) → Ge_Al–v_O(0)", "binding_eV": {"HSE06": 2.19, "PBE0": 2.19, "r2SCAN": 2.3, "r2SCAN_in_the_large_cell": 2.29}}, {"reaction": "Ge_Al(-1) + v_O(0) → Ge_Al–v_O(-1)", "binding_eV": {"HSE06": 1.46, "PBE0": 1.45, "r2SCAN": 1.55, "r2SCAN_in_the_large_cell": 1.55}}, {"reaction": "Ge_Al(-2) + v_O(0) → Ge_Al–v_O(-2)", "binding_eV": {"HSE06": 2.6, "PBE0": 2.59, "r2SCAN": 2.7, "r2SCAN_in_the_large_cell": 2.69}}, {"reaction": "Ge_Al(-3) + v_O(0) → Ge_Al–v_O(-3)", "binding_eV": {"HSE06": 3.35, "PBE0": 3.35, "r2SCAN": 3.47, "r2SCAN_in_the_large_cell": 3.45}}], "by_fermi_level_in_HSE06": [{"fermi_level": "the valence band's top", "reaction": "Ge_Al(+1) + v_O(+2) → Ge_Al–v_O(+3)", "binding_eV": {"HSE06": -0.91}}, {"fermi_level": "mid-gap", "reaction": "Ge_Al(+1) + v_O(+1) + e⁻ → Ge_Al–v_O(+1)", "binding_eV": {"HSE06": 1.95}}, {"fermi_level": "the conduction band's bottom", "reaction": "Ge_Al(-3) + v_O(-2) → Ge_Al–v_O(-3) + 2 e⁻", "binding_eV": {"HSE06": 2.91}}], "between_neutral_defects_in_HSE06": {"binding_eV": {"HSE06": 2.19}, "with_their_carriers_in_the_crystal": []}, "further_apart_in_r2SCAN": {"charge": 3, "about": "Some pairings beyond nearest neighbours, on the nearest pair's kinds of site, each relaxed once at its spin, with no search. A negative energy means that it's bound more strongly.", "pairings": [{"sites_apart_Å": 3.22, "energy_above_the_nearest_pair_eV": {"r2SCAN": -0.16}}, {"sites_apart_Å": 3.43, "energy_above_the_nearest_pair_eV": {"r2SCAN": -0.18}}, {"sites_apart_Å": 3.56, "energy_above_the_nearest_pair_eV": {"r2SCAN": -0.19}}, {"sites_apart_Å": 3.86, "energy_above_the_nearest_pair_eV": {"r2SCAN": -0.13}}, {"sites_apart_Å": 4.16, "energy_above_the_nearest_pair_eV": {"r2SCAN": -0.15}}, {"sites_apart_Å": 4.33, "energy_above_the_nearest_pair_eV": {"r2SCAN": -0.24}}]}}, "stable_charges_in_HSE06": [3, 1, 0, -1, -2, -3], "charge_transition_levels": [{"transition": "(+3/+1)", "above_valence_band_eV": {"HSE06": 2.33, "PBE0": 2.71, "r2SCAN": 1.47, "r2SCAN_in_the_large_cell": 1.48}, "below_conduction_band_in_HSE06_eV": 5.78}, {"transition": "(+1/0)", "above_valence_band_eV": {"HSE06": 5.7, "PBE0": 6.09, "r2SCAN": 4.87, "r2SCAN_in_the_large_cell": 4.86}, "below_conduction_band_in_HSE06_eV": 2.41}, {"transition": "(0/-1)", "above_valence_band_eV": {"HSE06": 6.0, "PBE0": 6.38, "r2SCAN": 5.28, "r2SCAN_in_the_large_cell": 5.27}, "below_conduction_band_in_HSE06_eV": 2.11}, {"transition": "(-1/-2)", "above_valence_band_eV": {"HSE06": 6.66, "PBE0": 7.05, "r2SCAN": 5.84, "r2SCAN_in_the_large_cell": 5.83}, "below_conduction_band_in_HSE06_eV": 1.44}, {"transition": "(-2/-3)", "above_valence_band_eV": {"HSE06": 7.03, "PBE0": 7.41, "r2SCAN": 6.32, "r2SCAN_in_the_large_cell": 6.3}, "below_conduction_band_in_HSE06_eV": 1.08}], "levels_of_metastable_charges_between": [{"transition": "(+3/+2)", "above_valence_band_eV": {"HSE06": 2.41, "r2SCAN": 1.48}, "below_conduction_band_in_HSE06_eV": 5.7}, {"transition": "(+2/+1)", "above_valence_band_eV": {"HSE06": 2.25, "r2SCAN": 1.45}, "below_conduction_band_in_HSE06_eV": 5.86}], "parts_alone": {"Ge_Al": {"stable_charges_in_HSE06": [1, -1, -3], "charge_transition_levels": [{"transition": "(+1/-1)", "above_valence_band_eV": {"HSE06": 5.6, "PBE0": 5.98, "r2SCAN": 4.81, "r2SCAN_in_the_large_cell": 4.81}, "below_conduction_band_in_HSE06_eV": 2.51}, {"transition": "(-1/-3)", "above_valence_band_eV": {"HSE06": 7.79, "PBE0": 8.18, "r2SCAN": 7.04, "r2SCAN_in_the_large_cell": 7.02}, "below_conduction_band_in_HSE06_eV": 0.31}], "levels_of_metastable_charges_between": [{"transition": "(+1/0)", "above_valence_band_eV": {"HSE06": 5.94, "PBE0": 6.32, "r2SCAN": 5.1, "r2SCAN_in_the_large_cell": 5.09}, "below_conduction_band_in_HSE06_eV": 2.17}, {"transition": "(0/-1)", "above_valence_band_eV": {"HSE06": 5.26, "PBE0": 5.64, "r2SCAN": 4.53, "r2SCAN_in_the_large_cell": 4.52}, "below_conduction_band_in_HSE06_eV": 2.84}, {"transition": "(-1/-2)", "above_valence_band_eV": {"HSE06": 7.81, "PBE0": 8.19, "r2SCAN": 6.99, "r2SCAN_in_the_large_cell": 6.98}, "below_conduction_band_in_HSE06_eV": 0.3}, {"transition": "(-2/-3)", "above_valence_band_eV": {"HSE06": 7.78, "PBE0": 8.16, "r2SCAN": 7.09, "r2SCAN_in_the_large_cell": 7.06}, "below_conduction_band_in_HSE06_eV": 0.33}]}, "v_O": {"stable_charges_in_HSE06": [2, 1, 0, -2], "charge_transition_levels": [{"transition": "(+2/+1)", "above_valence_band_eV": {"HSE06": 3.46, "PBE0": 3.85, "r2SCAN": 2.6, "r2SCAN_in_the_large_cell": 2.61}, "below_conduction_band_in_HSE06_eV": 4.64}, {"transition": "(+1/0)", "above_valence_band_eV": {"HSE06": 4.05, "PBE0": 4.43, "r2SCAN": 3.31, "r2SCAN_in_the_large_cell": 3.31}, "below_conduction_band_in_HSE06_eV": 4.05}, {"transition": "(0/-2)", "above_valence_band_eV": {"HSE06": 7.89, "PBE0": 8.27, "r2SCAN": 7.15, "r2SCAN_in_the_large_cell": 7.16}, "below_conduction_band_in_HSE06_eV": 0.22}], "levels_of_metastable_charges_between": [{"transition": "(0/-1)", "above_valence_band_eV": {"HSE06": 7.91, "PBE0": 8.3, "r2SCAN": 7.1, "r2SCAN_in_the_large_cell": 7.11}, "below_conduction_band_in_HSE06_eV": 0.19}, {"transition": "(-1/-2)", "above_valence_band_eV": {"HSE06": 7.86, "PBE0": 8.25, "r2SCAN": 7.21, "r2SCAN_in_the_large_cell": 7.21}, "below_conduction_band_in_HSE06_eV": 0.25}]}}, "states": [{"method": "HSE06", "charge": 3, "stable_for_fermi_levels_eV": [0.0, 2.33], "net_spin_μB": 0, "structure": "One Ge lies on a 6-fold site of Al, with 5 O at 1.75 to 1.93 Å. A 4-fold site of O is empty, 2.14 Å from the Ge.", "energy_eV": {"HSE06": -3191.852}, "of_which_Kumagai_Oba_correction_eV": 1.541, "nearest_atoms": ["Ge 0.80 -0.01 0.71", "O 2.38 -0.08 1.47", "O -0.12 1.40 1.35", "O -0.26 -1.34 1.36", "O 1.31 -1.19 -0.70", "O 1.25 1.20 -0.72", "Al -1.87 1.60 -1.72", "Al -1.90 -1.58 0.27", "Al 0.78 0.03 -2.22", "O -0.29 1.37 -2.83"], "next_state_found": {"method": "HSE06", "higher_by_eV": {"HSE06": 0.13}, "net_spin_μB": 0, "structure": "One Ge lies 0.31 Å from a 6-fold site of Al, with 5 O at 1.78 to 1.91 Å. A 4-fold site of O is empty, 2.16 Å from the Ge."}}, {"method": "HSE06", "charge": 2, "stable_for_fermi_levels_eV": null, "net_spin_μB": 1, "structure": "One Ge lies on a 6-fold site of Al, with 5 O at 1.86 to 2.00 Å. A 4-fold site of O is empty, 1.88 Å from the Ge. Its largest moments, in μB, are 0.41 on Ge.", "energy_eV": {"HSE06": -3189.445}, "of_which_Kumagai_Oba_correction_eV": 0.684}, {"method": "HSE06", "charge": 1, "stable_for_fermi_levels_eV": [2.33, 5.7], "net_spin_μB": 0, "structure": "One Ge lies 0.42 Å from a 6-fold site of Al, with 5 O at 1.90 to 2.42 Å. A 4-fold site of O is empty, 1.46 Å from the Ge.", "energy_eV": {"HSE06": -3187.199}, "of_which_Kumagai_Oba_correction_eV": 0.18, "nearest_atoms": ["Ge -0.67 -0.07 0.28", "O -1.72 -1.55 -0.28", "O -1.88 1.32 -0.28", "Al 1.44 -1.54 -1.21", "O -0.24 -1.32 1.88", "Al 1.44 1.41 -1.68", "Al 1.45 1.43 1.14", "O -0.21 1.24 1.91", "O -2.44 -0.05 1.92", "O 2.77 1.29 -0.29", "O 0.67 2.54 -0.27", "O 2.09 -0.16 -2.40"]}, {"method": "HSE06", "charge": 0, "stable_for_fermi_levels_eV": [5.7, 6.0], "net_spin_μB": 1, "structure": "One Ge lies 0.43 Å from a 6-fold site of Al, with 5 O at 1.95 to 2.48 Å. A 4-fold site of O is empty, 1.47 Å from the Ge. Its largest moments, in μB, are 0.25 on Ge, 0.20 on Al and 0.11 on Al.", "energy_eV": {"HSE06": -3181.501}, "of_which_Kumagai_Oba_correction_eV": 0, "nearest_atoms": ["Ge -0.69 -0.07 0.25", "Al 1.45 -1.46 -1.15", "O -1.73 -1.62 -0.29", "Al 1.45 1.35 -1.61", "O -1.96 1.43 -0.30", "Al 1.45 1.42 1.17", "O -0.21 -1.37 1.96", "O -0.14 1.29 2.04", "O 0.68 2.54 -0.23", "O -2.46 -0.03 1.99", "O 2.83 1.32 -0.25"]}, {"method": "HSE06", "charge": -1, "stable_for_fermi_levels_eV": [6.0, 6.66], "net_spin_μB": 0, "structure": "One Ge lies 0.41 Å from a 6-fold site of Al, with 5 O at 2.09 to 2.50 Å. A 4-fold site of O is empty, 1.52 Å from the Ge.", "energy_eV": {"HSE06": -3175.505}, "of_which_Kumagai_Oba_correction_eV": 0.15, "nearest_atoms": ["Ge 0.31 -0.65 -0.25", "Al -1.92 0.58 1.07", "Al 0.37 1.93 1.55", "Al 0.43 1.96 -1.12", "O -0.66 -2.42 0.29", "O 2.36 -0.96 0.30", "O -1.12 -0.86 -1.99", "O 1.15 0.54 -2.02", "O 1.86 1.89 0.23", "O 1.22 -2.15 -2.03", "O -0.31 3.22 0.23"], "next_state_found": {"method": "HSE06", "higher_by_eV": {"HSE06": 0.11}, "net_spin_μB": 0, "structure": "One Ge lies 0.93 Å from a 4-fold site of O, with 2 O at 2.00 Å and 2 Al at 2.38 to 2.45 Å. A 6-fold site of Al is empty, 1.03 Å from the Ge."}}, {"method": "HSE06", "charge": -2, "stable_for_fermi_levels_eV": [6.66, 7.03], "net_spin_μB": 1, "structure": "One Ge lies 0.79 Å from a 4-fold site of O, with 4 O at 2.12 to 2.68 Å and 3 Al at 2.34 to 2.68 Å. A 6-fold site of Al is empty, 1.11 Å from the Ge. Its largest moments, in μB, are 0.50 on Ge and 0.10 on O.", "energy_eV": {"HSE06": -3168.841}, "of_which_Kumagai_Oba_correction_eV": 0.676, "nearest_atoms": ["Ge -0.18 -0.45 0.27", "O 0.86 -0.90 -1.53", "O -0.63 2.13 0.61", "O 0.93 1.77 -1.72", "O 2.08 0.29 0.63", "O -1.47 0.49 -1.90", "Al 0.32 -2.39 1.48", "Al -2.23 -0.75 -0.87", "Al 0.13 0.50 -2.78"]}, {"method": "HSE06", "charge": -3, "stable_for_fermi_levels_eV": [7.03, 8.11], "net_spin_μB": 0, "structure": "One Ge lies 0.84 Å from a 4-fold site of O, with 4 Al at 2.36 to 2.97 Å and 8 O at 2.43 to 2.96 Å. A 6-fold site of Al is empty, 1.07 Å from the Ge.", "energy_eV": {"HSE06": -3161.813}, "of_which_Kumagai_Oba_correction_eV": 1.511, "nearest_atoms": ["Ge -0.22 0.36 0.32", "O -1.32 -0.33 -1.73", "O 1.00 -1.68 -1.79", "O 2.17 -0.50 0.56", "O -0.91 -2.07 0.55", "O 1.07 1.06 -1.97", "Al -2.23 0.97 1.41", "Al 0.39 2.30 -0.88", "Al 0.26 -0.34 -2.81", "Al 0.10 2.46 1.75"]}], "search": {"charges_tried": [-5, -4, -3, -2, -1, 0, 1, 2, 3], "r2SCAN_relaxations_in_the_small_cell": 333, "r2SCAN_relaxations_in_the_main_cell": 41, "HSE06_relaxations": 14}, "host_crystal": {"lattice": "relaxed in r²SCAN", "primitive_cell_Å": ["-4.7587 0.0000 0.0000", "2.3794 -4.1212 0.0000", "-2.3794 1.3737 4.3315"], "atoms_Å": ["Al -4.7587 0.0000 1.9243", "Al 0.0000 -2.7474 2.4072", "Al -2.3794 -1.3737 0.2415", "Al -2.3794 -1.3737 4.0901", "O -3.3008 0.0000 3.2487", "O -1.4579 -2.7474 1.0829", "O -3.1083 -2.8586 3.2487", "O -1.6504 0.1112 1.0829", "O -0.7289 -1.2626 3.2487", "O -4.0298 -1.4849 1.0829"], "static_permittivity_in_r2SCAN_xx_yy_zz": [9.3, 9.3, 11.3], "supercells": {"small": {"atoms": 80, "nearest_image_Å": 9.5}, "main": {"atoms": 190, "nearest_image_Å": 12.7, "matrix": [[-2, -3, -1], [0, 2, -1], [3, 0, -1]], "k_point": [0.23, -0.23, -0.25]}, "large": {"atoms": 380, "nearest_image_Å": 16.1}}}, "notes_on_the_results": {"notes_with_values_in_HSE06_unless_they_name_another_method": ["Ge_Al–v_O(-3) is metastable: in r²SCAN the same atoms are 0.33 eV lower as another defect, which isn't counted and wasn't itself searched. There: One Ge lies 0.61 Å from a 4-fold site of O, with 3 Al at 2.26 to 2.43 Å and 7 O at 2.53 to 2.91 Å. A 6-fold site of Al is empty, 1.29 Å from the Ge. Its largest moments, in μB, are 0.99 on Ge, 0.20 on Al and 0.10 on O.", "In r²SCAN, at some Fermi levels, the atoms of Ge_Al–v_O are lower as another defect of charge -3, which isn't counted. There: One Ge lies 0.61 Å from a 4-fold site of O, with 3 Al at 2.26 to 2.43 Å and 7 O at 2.53 to 2.91 Å. A 6-fold site of Al is empty, 1.29 Å from the Ge. Its largest moments, in μB, are 0.99 on Ge, 0.20 on Al and 0.10 on O.", "No state of Ge_Al–v_O(-4) was found, as each relaxation that ended had changed it into other defects or distorted the whole cell.", "Ge_Al(-3) has more electrons than such parts usually hold, near the conduction band, so some may be the host's own.", "v_O(-4) has a state in which atoms of the host have left their sites to take the further electrons, which isn't counted. It would lie under the more positive charges for a Fermi level above 8.07 eV."]}, "run_times": ["search of many r²SCAN relaxations, four at a time, in the small cell, 14 runs (79 to 80 atoms): 148 to 1,029 s each on 16 vCPUs (AMD EPYC, Intel Xeon).", "r²SCAN relaxation, in the main cell, 48 runs: 32 to 233 s each on 8 vCPUs (AMD EPYC, Intel Xeon).", "HSE06 band edges, in the primitive cell (10 atoms): 9 s on 32 vCPUs (AMD EPYC).", "r²SCAN band edges, in the primitive cell, 2 runs (10 atoms): 8 to 29 s each on 32 vCPUs (AMD EPYC).", "HSE06 relaxation, in the main cell, 15 runs: 5 to 19 s each on one H100.", "r²SCAN relaxation, in the large cell: 32 s on 32 vCPUs (AMD EPYC).", "r²SCAN relaxation, in the large cell, 6 runs: 5 to 9 s each on one H100.", "PBE0 relaxation, in the main cell, 7 runs: 5 to 8 s each on one H100.", "PBE0 band edges, in the primitive cell (10 atoms): 10 s on 32 vCPUs (AMD EPYC)."]}